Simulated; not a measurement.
{"formula": "SrCaLaSbO6", "space_group": "P-1", "property": "refractive index and optical absorption", "method": {"name": "r²SCAN by independent particles, moved to HSE06's gap, without excitons, local fields, phonons or spin–orbit coupling", "program": "dft", "known_error": "In our tests on 54 crystals with direct gaps over 1.2 eV, it missed the refractive index measured below the gap by 3% on average, while Abbe numbers were about a quarter too high, and absorption near the edge was often only half the measured."}, "notes": ["If p, d or f levels of Sb form a band edge, spin–orbit coupling mixes them, which can brighten a weak or forbidden transition, though not one that parity forbids, and can shrink the spread between polarisations. r²SCAN misplaces the f levels of La, so the transitions from or to them are unreliable.", "The remaining notes are on the crystal's structure and ground state.", "The gap in r²SCAN is typically 20 to 30% too narrow, by our tests."], "caution": "The crystal's structure or ground state is in some doubt; see the notes after the results.", "values": {"refractive_index_at_long_wavelengths": 1.89, "electronic_permittivity": 3.56, "refractive_index_at_589_nm": 1.91, "refractive_index_at_589_nm_by_polarisation": {"at 11° from c": 1.9, "at 43° from a": 1.92, "at 42° from b": 1.93}, "birefringence_at_long_wavelengths": 0.026, "birefringence_at_589_nm": 0.028, "abbe_number": 45, "onset_of_direct_absorption_at_1_per_μm_eV": 5.95, "onset_above_band_gap_eV": 0.59, "onset_of_direct_absorption_at_10_per_μm_eV": 6.37, "direct_absorption_at_589_nm_per_μm": 0, "efficiency_of_an_ideal_solar_cell_0.5_μm_thick_by_direct_absorption_percent": 0.0}, "structure": {"cell": {"a": 5.789, "b": 6.016, "c": 8.366, "alpha": 90.12, "beta": 89.65, "gamma": 89.99}, "sites": [["Sr", "2i", 0.0116, 0.5503, 0.2461], ["Ca", "2i", 0.4845, 0.0462, 0.2543], ["La", "1a", 0, 0, 0], ["La", "1h", 0.5, 0.5, 0.5], ["Sb", "1b", 0, 0, 0.5], ["Sb", "1e", 0.5, 0.5, 0], ["O", "2i", 0.1224, 0.0399, 0.7233], ["O", "2i", 0.1756, 0.2714, 0.4357], ["O", "2i", 0.2151, 0.3245, 0.0387], ["O", "2i", 0.2772, 0.82, 0.4403], ["O", "2i", 0.3333, 0.7796, 0.0706], ["O", "2i", 0.4049, 0.5667, 0.7753]], "relaxed_in": "r²SCAN", "starting_structure": "a calculated one from the Materials Project"}, "ground_state": {"method": "r²SCAN", "program": "dft", "energy_above_hull_meV_per_atom": 51, "magnetic_order": "none"}, "notes_on_the_results": {"notes": ["Every transition is moved up by 1.08 eV, which makes the least direct gap 5.70 eV, as in HSE06. The band gap in HSE06 is 5.35 eV, and without phonons nothing is absorbed between the two.", "The transition across r²SCAN's least direct gap, at Γ, is forbidden or nearly so: its Kane energy 2|p|²/m is under 0.01 eV. The first transition at that point whose mean Kane energy is 1 eV or more lies 0.46 eV higher.", "Some polarisation reaches 1 per μm at 5.93 eV, and at 6.02 eV all of them do, a spread of 0.09 eV. The first polarisation lies at 41° from a and the last at 40° from b, 88° apart.", "Up to 13 eV, the mean ε₂, smoothed by 0.1 eV, has peaks of 5.1 at 8.4 eV and 5.5 at 9.5 eV.", "The onsets share the error of HSE06's gap. In our tests on crystals other than halides to which it gave 4 to 6 eV, HSE06 missed 14 measured band gaps by 0.4 eV on average, nearly always too narrow, and 28 edges of absorption by as much, either way.", "The remaining notes are on the crystal's structure and ground state.", "Learned potentials relaxed some other structures of this formula and put them higher, and DFT didn't calculate them, so one may still be lower."]}, "run_times": {"this_property": ["HSE06 single point with band energies (20 atoms, 24 k-points, bands at 4 k-points): 20 s on 16 vCPUs (AMD EPYC).", "r²SCAN single point with independent-particle optics (20 atoms, 60 k-points, 188 bands, k·p interpolation between the k-points): 38 s on 16 vCPUs (AMD EPYC).", "r²SCAN single point with independent-particle optics (20 atoms, 60 k-points, 1 k-point for the optics, 83 empty bands): 20 s on 16 vCPUs (AMD EPYC).", "Together these used 21 vCPU-minutes."]}}